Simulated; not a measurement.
{"formula": "NaBiW2O8", "space_group": "I-4", "property": "refractive index and optical absorption", "method": {"name": "r²SCAN with spin–orbit coupling, by independent particles, with the shift that would give HSE06's gap without the coupling, and without excitons, local fields or phonons", "program": "dft", "known_error": "In our tests it missed 15 measured gaps of compounds of Tl, Pb or Bi by 0.4 eV on average, mostly too low, and eight refractive indices were 4% too high."}, "notes": ["Each transition is smeared by 0.1 eV, which limits how well an onset is placed.", "The onsets share the error of HSE06's gap. In our tests on 35 oxides of early transition metals to which it gave over 4 eV, HSE06's gap was always wider than the measured one, mostly an edge of absorption, by 1.0 eV on average.", "The remaining notes are on the crystal's structure and ground state.", "With spin–orbit coupling a gap in r²SCAN is usually too narrow, so it needn't be nearer the real one than the gap without."], "values": {"refractive_index_at_long_wavelengths": 2.18, "electronic_permittivity": 4.73, "refractive_index_at_589_nm": 2.25, "refractive_index_at_589_nm_by_polarisation": {"across c": 2.28, "along c": 2.19}, "birefringence_at_long_wavelengths": 0.071, "birefringence_at_589_nm": 0.087, "abbe_number": 21, "onset_of_direct_absorption_at_1_per_μm_eV": 4.13, "onset_above_band_gap_eV": 0.44, "onset_of_direct_absorption_at_10_per_μm_eV": 4.2, "direct_absorption_at_589_nm_per_μm": 0, "efficiency_of_an_ideal_solar_cell_0.5_μm_thick_by_direct_absorption_percent": 0.0}, "structure": {"cell": {"a": 5.277, "c": 11.406}, "sites": [["Na", "2a", 0, 0, 0], ["Bi", "2c", 0, 0.5, 0.25], ["W", "2b", 0, 0, 0.5], ["W", "2d", 0, 0.5, 0.75], ["O", "8g", 0.1497, 0.238, 0.4123], ["O", "8g", 0.1572, 0.7395, 0.834]], "relaxed_in": "r²SCAN", "starting_structure": "a calculated one from the Materials Project"}, "ground_state": {"method": "r²SCAN", "program": "dft", "energy_above_hull_meV_per_atom": 0, "magnetic_order": "none"}, "notes_on_the_results": {"notes": ["Every transition is moved up by 0.84 eV, which without the coupling would make the least direct gap 4.74 eV, as in HSE06. The coupling narrows r²SCAN's least direct gap by 0.61 eV, to 3.29 eV, which the shift makes 4.13 eV. It narrows r²SCAN's band gap by 0.53 eV, and the same change turns the 4.22 eV in HSE06 into 3.69 eV.", "Up to 11 eV, the mean ε₂, smoothed by 0.1 eV, has peaks of 3.7 at 4.5 eV, 6.7 at 6.6 eV and 5.8 at 9.1 eV.", "Without the coupling, by the same functional and shift, absorption would reach 1 per μm at 4.74 eV, which is 0.52 eV above its band gap of 4.22 eV; the index at 589 nm would be 2.21; the Abbe number would be 25.3; a film's efficiency would be 0.0%.", "The remaining notes are on the crystal's structure and ground state.", "Without spin–orbit coupling, a wide gap in r²SCAN of an oxide of Bi is typically within about 10% of the measured edge of absorption."]}, "run_times": {"this_property": ["r²SCAN single point (12 atoms, 75 k-points): 9 s on 4 vCPUs (Intel Xeon).", "HSE06 single point with band energies (12 atoms, 32 k-points, bands at 3 k-points): 11 s on 16 vCPUs (AMD EPYC).", "r²SCAN+SOC single point with band energies (12 atoms, 75 k-points, with a search for the band edges over many further k-points): 12 s on 16 vCPUs (Intel Xeon).", "r²SCAN+SOC single point with independent-particle optics (12 atoms, 5×5×5 k-mesh, 20×20×20 k-mesh for the optics, 192 bands): 22 min on 16 vCPUs (Intel Xeon).", "r²SCAN single point with independent-particle optics (12 atoms, 5×5×5 k-mesh, 20×20×20 k-mesh for the optics, 96 bands): 2.6 min on 16 vCPUs (Intel Xeon).", "r²SCAN single point with independent-particle optics (12 atoms, 128 k-points, 96 bands, k·p interpolation between the k-points): 56 s on 4 vCPUs (Intel Xeon).", "Together these used 6.7 vCPU-hours."]}}